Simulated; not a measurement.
{"formula": "NaHSe2", "space_group": "P1", "property": "relaxed structure and formation energy", "method": {"name": "r²SCAN", "program": "dft", "known_error": "On compounds other than oxides and halides in our tests, it missed measured formation enthalpies by 0.06 eV per atom and volumes by 1.6% on average. Its competing phases and elements may have used any of our builds. Put on one zero, their energies agreed within 0.13 meV per atom in nine of ten, but about one magnetic run in fifty ended in another state."}, "notes": ["The hull is built from a list of measured and predicted phases of these elements, in the same method. Most of those were relaxed by a learned potential and then loosely by DFT, which in a few left the potential's cell as it was.", "The formation energy leaves out zero-point energy, which matters with so much hydrogen.", "A label such as Na1 counts that element's sites, in the structure's order.", "The formation energy is relative to bcc Na, H₂ molecules and trigonal Se.", "Our list of phases has no other structure of this formula, so none was compared.", "The gap in r²SCAN is typically 20 to 30% too narrow, by our tests."], "caution": "Some of these results are doubtful; see the notes after them.", "structure": {"cell": {"a": 5.419, "b": 5.541, "c": 9.776, "alpha": 92.1, "beta": 88.23, "gamma": 72.23}, "sites": [["Na", "1a", 0, 0, 0], ["Na", "1a", 0.2237, 0.4822, 0.6629], ["Na", "1a", 0.7262, 0.648, 0.3188], ["H", "1a", 0.3645, 0.3013, 0.192], ["H", "1a", 0.6594, 0.6201, 0.8496], ["H", "1a", 0.8679, 0.0824, 0.553], ["Se", "1a", 0.1823, 0.4464, 0.9626], ["Se", "1a", 0.4355, 0.215, 0.3324], ["Se", "1a", 0.6756, 0.6647, 0.6177], ["Se", "1a", 0.7164, 0.5683, 0.998], ["Se", "1a", 0.7371, 0.0584, 0.6871], ["Se", "1a", 0.9044, 0.095, 0.3019]], "relaxed_in": "r²SCAN", "before_relaxation": {"source": "a calculated one from the Alexandria database", "space_group": "P1", "cell": {"a": 5.279, "b": 5.34, "c": 10.942, "alpha": 89.57, "beta": 89.43, "gamma": 73.26}, "sites": [["Na", "1a", 0, 0, 0], ["Na", "1a", 0.2152, 0.4625, 0.6624], ["Na", "1a", 0.6783, 0.6542, 0.3239], ["H", "1a", 0.3166, 0.3144, 0.1397], ["H", "1a", 0.6623, 0.6341, 0.8072], ["H", "1a", 0.8436, 0.0973, 0.4785], ["Se", "1a", 0.1952, 0.4476, 0.9301], ["Se", "1a", 0.3685, 0.2383, 0.2734], ["Se", "1a", 0.6606, 0.6707, 0.5903], ["Se", "1a", 0.6989, 0.5842, 0.9443], ["Se", "1a", 0.7791, 0.0804, 0.6141], ["Se", "1a", 0.865, 0.1044, 0.2599]]}}, "values": {"formation_energy_eV_per_atom": -0.458, "energy_above_hull_meV_per_atom": 72, "cohesive_energy_eV_per_atom": 2.57, "band_gap_eV": 1.49, "gap_is_direct": true, "least_direct_gap_eV": 1.49, "density_g_per_cm3": 3.25, "volume_Å3_per_atom": 23.26, "magnetic_order": "none", "dimensions_of_bonding": 3, "is_polar": true, "nearest_neighbours_Å": {"H–Se": 1.49, "Se–Se": 2.38, "Na–Se": 2.88}, "neighbours": {"Na1": "6 Se at 2.93 to 3.40 Å [1 more Se at 3.89 Å]", "Na2": "6 Se (4 at 2.88 to 3.07 and 2 at 3.46 to 3.51 Å) [2 more Se at 4.04 to 4.13 Å]", "Na3": "6 Se at 2.91 to 3.25 Å [1 more Se at 3.87 Å]", "H1": "1 Se at 1.49 Å, facing 1 Se at 2.54 Å (Se–H···Se 172°)", "H2 and H3": "1 Se at 1.50 to 1.51 Å, facing 1 Se at 2.29 to 2.46 Å (Se–H···Se 155 to 167°)", "Se1 and Se6": "1 Se at 2.42 to 2.43 Å and 3 Na at 2.91 to 2.98 Å", "Se2, Se4 and Se5": "1 H at 1.49 to 1.51 Å, 1 Se at 2.38 to 2.43 Å and 3 Na at 3.05 to 3.51 Å", "Se3": "1 H at 2.29 Å (bonded to another atom), 1 Se at 2.38 Å and 3 Na (1 at 2.88, 1 at 2.92 and 1 at 2.95 Å)"}, "lowest_mixture_of_other_formulas": [{"formula": "NaSeH", "space_group": "P2_1/m", "share_of_atoms": 0.75, "formation_energy_eV_per_atom": -0.707, "structure_is_by_analogy": true}, {"formula": "Se", "share_of_atoms": 0.25}], "energy_above_that_mixture_meV_per_atom": 72}, "notes_on_the_results": {"notes": ["DFT reaches this structure both by itself and after a learned potential has taken the relaxation's first steps. No distortion of lower symmetry was looked for, except any that an order of spins or orbitals brings, so the crystal may be unstable against one.", "The crystal's relaxation moved far from the starting structure.", "Through their 6 Se, Na1 and Na3 each share edges with 5 Na, and corners with 2 Na (Na–Se–Na 96 to 117°). Through its 6 Se, Na2 shares edges with 2 Na, and corners with 8 Na (Na–Se–Na 96 to 164°).", "No moments survive from a start with parallel spins.", "The band gap is direct, at a point near k = (0.49, 0.06, −0.46). Here k is in the reciprocal axes of the conventional cell."]}, "run_times": {"relaxation_and_ground_state": ["The learned potential PET-MAD, first guess at the structure, which DFT may not use (12 atoms): 16 s on 4 vCPUs (AMD EPYC).", "r²SCAN single point, 2 runs (12 atoms, spin-polarised): 19 s (32 k-points) and 33 s (40 k-points) on 4 vCPUs (Intel Xeon).", "r²SCAN single point (12 atoms, 140 k-points): 7 s on 16 vCPUs (AMD EPYC).", "r²SCAN relaxation, 2 runs (12 atoms): 12 s (24 k-points, 2 steps) and 20 s (32 k-points, 8 steps) on 16 vCPUs (Intel Xeon).", "r²SCAN relaxation (12 atoms, 18 k-points, 8 steps): 19 s on 4 vCPUs (Intel Xeon).", "r²SCAN single point with band energies (12 atoms, 32 k-points, bands at 146 k-points): 9 s on 16 vCPUs (AMD EPYC).", "r²SCAN single point with band energies, 2 runs (12 atoms, 32 k-points): 16 s (bands at 15 k-points) and 25 s (bands at 33 k-points) on 4 vCPUs (Intel Xeon).", "Together these used 21 vCPU-minutes."]}}